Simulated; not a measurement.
{"formula": "Ca6As3O", "space_group": "Cmc2_1", "property": "relaxed structure and formation energy", "method": {"name": "r²SCAN+rVV10", "program": "dft"}, "notes": ["A learned potential took the relaxation's first steps, and DFT finished it. No distortion of lower symmetry was looked for, except any that an order of spins or orbitals brings, so the crystal may be unstable against one.", "The hull is built from a list of measured and predicted phases of these elements, in the same method. Most of those were relaxed by a learned potential and then loosely by DFT, which in a few left the potential's cell as it was.", "The states at the Fermi level are averaged over about 0.1 eV.", "A label such as Ca1 counts that element's sites, in the structure's order.", "The formation energy is relative to fcc Ca, grey As and O₂ molecules.", "Our list of phases has no other structure of this formula, so none was compared."], "caution": "Some of these results are doubtful; see the notes after them.", "values": {"formation_energy_eV_per_atom": -1.607, "energy_above_hull_meV_per_atom": 131, "cohesive_energy_eV_per_atom": 4.14, "band_gap_eV": 0.0, "states_at_fermi_level_per_eV_per_atom": 0.31, "unenhanced_sommerfeld_coefficient_mJ_per_K2_per_mol_of_atoms": 0.72, "density_g_per_cm3": 2.95, "volume_Å3_per_atom": 27.12, "magnetic_order": "ferromagnetic", "kind_of_order_is_decided_in_this_method": false, "net_moment_μB_per_formula_unit": 0.7, "dimensions_of_bonding": 3, "is_polar": true, "nearest_neighbours_Å": {"Ca–O": 2.21, "Ca–As": 2.88}, "neighbours": {"Ca1": "1 O at 2.21 Å and 4 As (2 at 3.09 and 2 at 3.22 Å) [distorted CaOAs₄ square pyramid]", "Ca2 and Ca3": "1 O at 2.24 Å and 3 As at 2.96 to 3.03 Å [CaOAs₃, with angles of 88 to 139°]", "Ca4": "4 As at 2.88 to 2.99 Å [CaAs₄ tetrahedron, angles 101 to 127°]", "As1": "7 Ca (2 at 2.94, 2 at 2.96 and 3 at 2.99 Å)", "As2": "7 Ca at 2.88 to 3.22 Å", "O": "4 Ca (1 at 2.21 and 3 at 2.24 Å)"}, "shortest_distances_of_other_pairs_Å": {"Ca–Ca": 3.35}, "lowest_mixture_of_other_formulas": [{"formula": "Ca4As2O", "space_group": "I4/mmm", "share_of_atoms": 0.7, "formation_energy_eV_per_atom": -1.978, "structure_is_from": "the Materials Project"}, {"formula": "Ca5As3", "space_group": "P6_3/mcm", "share_of_atoms": 0.267, "formation_energy_eV_per_atom": -1.325, "structure_is_from": "the Materials Project"}, {"formula": "Ca", "share_of_atoms": 0.033}], "energy_above_that_mixture_meV_per_atom": 131}, "structure": {"cell": {"a": 11.353, "b": 14.042, "c": 6.805}, "sites": [["Ca", "4a", 0, 0.0452, 0], ["Ca", "4a", 0, 0.2171, 0.4674], ["Ca", "8b", 0.1476, 0.2614, 0.9915], ["Ca", "8b", 0.1566, 0.4811, 0.4576], ["As", "4a", 0, 0.3843, 0.7386], ["As", "8b", 0.1818, 0.1065, 0.6859], ["O", "4a", 0, 0.186, 0.1452]], "relaxed_in": "r²SCAN+rVV10", "before_relaxation": {"source": "a calculated one from the Alexandria database", "space_group": "Cmc2_1", "cell": {"a": 11.41, "b": 14.247, "c": 6.881}, "sites": [["Ca", "4a", 0, 0.0498, 0], ["Ca", "4a", 0, 0.217, 0.4577], ["Ca", "8b", 0.1495, 0.2629, 0.9776], ["Ca", "8b", 0.1605, 0.4818, 0.4504], ["As", "4a", 0, 0.3864, 0.727], ["As", "8b", 0.181, 0.1072, 0.6791], ["O", "4a", 0, 0.1929, 0.1355]]}}, "notes_on_the_results": {"notes": ["Through its 4 As and 1 O, Ca1 shares edges with 8 Ca, and corners with 11 Ca (Ca–O/As–Ca 112 to 156°). Through their 3 As and 1 O, Ca2 and Ca3 each share edges with 4 Ca, and corners with 13 Ca (Ca–O/As–Ca 85 to 172°). Through its 4 As, Ca4 shares edges with 5 Ca, and corners with 14 Ca (Ca–As–Ca 87 to 172°).", "The magnetic order is undecided, since a rougher run with opposed spins, which are slight within the atomic spheres, ended near or below parallel spins and wasn't followed up. DFT often gives a metal weak moments that the real one lacks, so this one's may not be real."], "on_the_method": {"known_error": "On compounds with a large volume per atom in our tests, it missed measured formation enthalpies by 0.06 eV per atom and volumes by 1.7% on average. Its competing phases and elements may have used any of our builds. Put on one zero, their energies agreed within 0.13 meV per atom in nine of ten, but about one magnetic run in fifty ended in another state."}}, "run_times": {"relaxation_and_ground_state": ["The learned potential PET-MAD, first guess at the structure, which DFT may not use (20 atoms): 12 s on 4 vCPUs (AMD EPYC).", "r²SCAN+rVV10 single point (20 atoms, 16 k-points, spin-polarised): 47 s on 4 vCPUs (Intel Xeon).", "r²SCAN+rVV10 single point, 13 runs: from 20 s (20 atoms, 90 k-points, light settings) to 1.9 min (20 atoms, 180 k-points, spin-polarised) on 16 vCPUs (Intel Xeon), summing to 12 min.", "r²SCAN+rVV10 relaxation, 2 runs (20 atoms, 80 k-points): 47 s (5 steps) and 78 s (spin-polarised, 6 steps) on 16 vCPUs (Intel Xeon).", "r²SCAN+rVV10 single point with band energies (20 atoms, 180 k-points, bands at 86 k-points, spin-polarised): 3.8 min on 16 vCPUs (Intel Xeon).", "Together these used 4.7 vCPU-hours."]}}